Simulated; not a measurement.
{"formula": "LaPd4Au", "space_group": "F-43m", "property": "plasma frequency and Fermi velocity", "method": {"name": "r²SCAN", "program": "The DFT code and BoltzTraP2 26.3.1", "known_error": "In our tests on 28 metals, its plasma frequencies missed the measured ones by 13% in the median and were mostly too high, most of all in the magnets Fe and FeSn, at 1.7 and 2.6 times the measured."}, "notes": ["BoltzTraP2 interpolated the bands from 165 irreducible k-points. The sums over the Fermi surface are at 300 K, without spin–orbit coupling. The plasma frequency is Drude's, unscreened. All electrons are taken to have one mean free path λ, which isn't calculated. Correlations that make electrons heavier are left out."], "values": {"plasma_frequency_eV": 4.41, "rms_fermi_velocity_1e5_m_per_s": 5.02, "resistivity_times_mean_free_path_1e-16_ohm_m2": 12.8}, "structure": {"cell": {"a": 7.601}, "sites": [["La", "4a", 0, 0, 0], ["Pd", "16e", 0.6244, 0.6244, 0.6244], ["Au", "4c", 0.25, 0.25, 0.25]], "relaxed_in": "r²SCAN", "starting_structure": "a calculated one from the Open Quantum Materials Database"}, "ground_state": {"method": "r²SCAN", "program": "dft", "energy_above_hull_meV_per_atom": 28, "magnetic_order": "none"}, "notes_on_the_results": {"notes": ["On their own k-mesh, these sums have 0.54 states per eV and atom at the Fermi level.", "The remaining notes are on the crystal's structure and ground state.", "The crystal lies 28 meV per atom above another structure of this formula, one built by analogy with a form of LaNi₄Pt, in space group Cmmm."]}, "run_times": {"this_property": ["r²SCAN single point with band energies, 5 runs (6 atoms, 432 k-points): from 18 s (bands at 35 k-points) to 75 s (bands at 320 k-points) on 4 vCPUs (Intel Xeon), summing to 3.2 min.", "BoltzTraP2, band interpolation and Boltzmann transport, 3 runs (6 atoms, 5 bands): from 5 s (35 irreducible k-points) to 7 s (165 irreducible k-points) on 4 vCPUs (AMD EPYC), summing to 18 s.", "Together these used 14 vCPU-minutes."]}}